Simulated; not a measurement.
{"formula": "NaNbO3", "space_group": "Pbcm", "property": "relaxed structure and ground state", "method": {"name": "MS2", "program": "VASP 6.6.1", "in_general": "The crystal is relaxed with density functional theory in VASP, a plane-wave PAW code, using MS2, a meta-GGA functional, with spin. DFT starts from a learned potential's guess (PET-MAD or PET-OMat) where that lies near the starting structure, and from the starting structure too where the guess goes far. A few collinear magnetic orders are tried wherever a moment survives, and the relaxation keeps the starting symmetry unless such an order lowers it. All this is at 0 K, for perfectly ordered crystals, without zero-point energy, spin–orbit coupling, a Hubbard U or long-range dispersion forces. VASP gives the energies, forces and stresses, and our own optimiser moves the atoms and the cell, with the stress corrected for the finite cutoff. In our tests, runs on one structure settled in states up to 0.17 eV per atom apart, and volumes were up to 8% too small."}, "structure": {"cell": {"a": 5.499, "b": 5.58, "c": 15.432}, "sites": [["Na", "4c", 0.2562, 0.25, 0], ["Na", "4d", 0.2595, 0.2028, 0.25], ["Nb", "8e", 0.244, 0.7232, 0.1252], ["O", "4c", 0.681, 0.25, 0], ["O", "4d", 0.1798, 0.7752, 0.25], ["O", "8e", 0.0401, 0.043, 0.1075], ["O", "8e", 0.4592, 0.0335, 0.6432]], "relaxed_in": "MS2", "starting_structure": "a measured one from the Crystallography Open Database", "before_relaxation": {"space_group": "Pbcm", "cell": {"a": 5.501, "b": 5.562, "c": 15.537}, "sites": [["Na", "4c", 0.229, 0.25, 0], ["Na", "4d", 0.229, 0.217, 0.25], ["Nb", "8e", 0.2531, 0.7344, 0.1251], ["O", "4c", 0.678, 0.25, 0], ["O", "4d", 0.213, 0.778, 0.25], ["O", "8e", 0.035, 0.022, 0.113], ["O", "8e", 0.477, 0.051, 0.651]]}}, "values": {"volume_Å3_per_atom": 11.84, "density_g_per_cm3": 4.6, "formation_energy_eV_per_atom": -2.568, "band_gap_eV": 2.73, "least_direct_gap_eV": 2.73, "magnetic_order": "none"}, "measured": ["Measured at an unlisted temperature: a = 5.501 Å, b = 5.562 Å and c = 15.537 Å (Mishchuk et al., Inorganic Materials, 2004; COD 9014348). The relaxed volume is 0.4% smaller. In the measured cell, the relaxed fractional coordinates put every atom within 0.19 Å of its measured place."], "notes_on_the_results": {"notes": ["Relaxed NaNbO₃: space group Pbcm, 40 atoms in the primitive cell, 11.84 Å³ per atom, 4.60 g/cm³", "Neighbours: Na1 has 9 O (3 at 2.34 and 6 at 2.76 to 2.84 Å) [3 more O at 3.14 to 3.16 Å]. Na2 has 8 O at 2.43 to 2.66 Å [1 more O at 3.11 Å]. Nb has 6 O at 1.88 to 2.14 Å [NbO₆ octahedron, uneven bonds, angles 83 to 98°]. O1 has 2 Nb at 1.98 Å (156° apart) and 3 Na (1 at 2.34 and 2 at 2.81 Å). O2 has 2 Nb at 1.98 Å (153° apart) and 2 Na at 2.43 and 2.45 Å. O3 has 2 Nb at 1.88 and 2.12 Å (150° apart) and 3 Na (1 at 2.34, 1 at 2.66 and 1 at 2.84 Å). O4 has 2 Nb at 1.88 and 2.14 Å (161° apart) and 3 Na (1 at 2.47, 1 at 2.62 and 1 at 2.76 Å). The shortest Na–Nb distance is 3.27 Å, Na–Na 3.84 Å and Nb–Nb 3.85 Å.", "DFT ends in this structure both from the starting structure and from a learned potential's guess.", "Formation energy: −2.568 eV per atom, from bcc Na (space group Im-3m), bcc Nb (space group Im-3m) and O₂ molecules.", "Magnetism: no moments survive from a start with parallel spins.", "Band gap (MS2): 2.73 eV, direct, at Γ. The valence bands are as high at the zone-boundary point k = (0.5, 0.5, 0), to within 0.01 eV. Here k is in the reciprocal axes of the conventional cell."]}, "run_times": {"this_calculation": ["The learned potential PET-MAD, first guess at the structure, which DFT may not use (40 atoms): 10 s on 4 vCPUs (AMD EPYC).", "VASP, MS2 single point, 2 runs (40 atoms, 12 k-points, spin-polarised, light settings): 18 to 19 min each on 4 vCPUs (AMD EPYC).", "VASP, MS2 single point (40 atoms, 50 k-points): 11 min on 16 vCPUs (AMD EPYC).", "The learned potential PET-OMat, finite-difference Hessian to precondition DFT's relaxation, 2 runs (40 atoms): 16 to 18 s each on 4 vCPUs (AMD EPYC).", "VASP, MS2 relaxation, 2 runs (40 atoms): 14 min (12 k-points, 5 steps) and 23 min (9 k-points, 10 steps) on 16 vCPUs (Intel Xeon).", "VASP, MS2 single point with band energies (40 atoms, 18 k-points, bands at 96 k-points): 47 min on 16 vCPUs (Intel Xeon).", "Together these used 28 vCPU-hours."]}}